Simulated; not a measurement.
{"formula": "Ba4AgZn", "space_group": "P4/mmm", "property": "magnetic moments under pressure", "method": {"name": "r²SCAN+rVV10, from cells of slightly less and more volume with the shape and atoms relaxed, at 0 K", "program": "dft", "known_error": "In our tests of r²SCAN on three strongly magnetic metals, the net moment's fall with pressure was within 12% of the measured one in two of them, but three times too small in YFe₂, and in 29 crystals whose d ln m/d ln V was 1 or more, another meta-GGA found no magnetic order in half, and typically differed by a factor of two in the rest."}, "notes": ["Its molecules, chains or layers are only weakly bound to one another, so the modulus, and any slope per GPa, is rough."], "caution": "Some of these results are doubtful; see the notes after them.", "structure": {"cell": {"a": 4.098, "c": 15.245}, "sites": [["Ba", "2g", 0, 0, 0.3747], ["Ba", "2h", 0.5, 0.5, 0.127], ["Ag", "1a", 0, 0, 0], ["Zn", "1d", 0.5, 0.5, 0.5]], "relaxed_in": "r²SCAN+rVV10", "starting_structure": "a calculated one from the Alexandria database"}, "values": {"log_moment_slope_with_log_volume": 2.8, "hydrostatic_bulk_modulus_GPa": 15.8}, "ground_state": {"method": "r²SCAN+rVV10", "program": "dft", "energy_above_hull_meV_per_atom": 3, "magnetic_order": "ferromagnetic", "kind_of_order_is_decided_in_this_method": false}, "notes_on_the_results": {"notes": ["With 2% less and more volume (steps of 0.02 in ln V), and the shape and atoms relaxed, in the same magnetic order, the pressure changes by +0.33 and −0.31 GPa, which is a bulk modulus of 15.8 GPa. Each 1% of volume changes a by 0.27% and c by 0.46%.", "The integral of the spin density's size, which is 0.21 μB per atom, changes by −5.96% when squeezed and by +5.23% when stretched, so d ln m/d ln V is 2.80. The net moment changes by −0.040 and +0.038 μB per formula unit.", "Its elastic constants didn't settle whether the structure is mechanically stable, and these results are for it with its symmetry kept.", "The remaining notes are on the crystal's structure and ground state.", "The magnetic order is undecided, since no order with opposed spins was tried. DFT often gives a metal weak moments that the real one lacks, so this one's may not be real."]}, "run_times": {"this_property": ["r²SCAN+rVV10 relaxation in a fixed cell, 7 runs (6 atoms, 392 k-points, spin-polarised): from 15 s (1 step) to 35 s (3 steps) on 16 vCPUs (AMD EPYC), summing to 2.8 min."]}}